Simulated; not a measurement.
{"formula": "Li4MnCl6F", "space_group": "I-4m2", "property": "magnetic ordering temperature, exchange couplings and magnons", "method": {"name": "r²SCAN+U (U = 1.7 eV on Mn) fit to collinear orders' energies, with a classical Monte Carlo", "program": "The DFT code and UppASD 6.0.2", "known_error": "On oxides and fluorides with a U it was mostly too low, and came within a quarter of the measured ordering temperature for 7 of 9 in our first test but only 1 of 11 in a second, where it gave 0.1 to 2 times the measured one, and it was far too high for a ferromagnetic iodide."}, "notes": ["The couplings are from the energies of collinear orders, with the relaxed crystal held. 6 runs were made, in cells of up to 24 atoms. The k-meshes have 36 to 50 points.", "The Curie–Weiss temperature is much rougher than an ordering temperature, and can have the wrong sign where couplings compete.", "A coupling's neighbours are the number of such pairs that an atom of its first site has, on average.", "With the same couplings, quantum spins S would have mean-field and Curie–Weiss temperatures (S + 1)/S times as large as these classical ones.", "With a U the couplings and magnons may still be too strong. Classical spins order too low, which can hide that in the temperature.", "The remaining notes are on the crystal's structure and ground state.", "In our tests on five chlorides and bromides, the gap in r²SCAN with a U was up to 1.5 eV too narrow. We have tested no fluoride, whose gap may be several eV too narrow.", "r²SCAN+U can choose the wrong magnetic order, or give one to a crystal that really has none.", "With a U, an order of the d orbitals can distort a crystal far more than it really does."], "values": {"curie_temperature_K": 36, "mean_field_temperature_K": 47, "curie_weiss_temperature_K": 47, "model_keeps_the_order": true, "magnon_bandwidth_meV": 13, "spin_wave_stiffness_meV_Å2": 47, "exchange_stiffness_pJ_per_m": 0.29, "mean_spins_with_what_they_induce_μB": {"Mn": 4.0}, "chief_couplings": [{"pair": "Mn–Mn", "distance_Å": 6.98, "neighbours": 4, "J_meV": -0.25}, {"pair": "Mn–Mn", "distance_Å": 7.26, "neighbours": 8, "J_meV": 1.63}]}, "structure": {"cell": {"a": 6.979, "c": 10.641}, "sites": [["Li", "8i", 0.2832, 0, 0.6473], ["Mn", "2a", 0, 0, 0], ["Cl", "4e", 0, 0, 0.242], ["Cl", "8g", 0.236, 0.236, 0], ["F", "2c", 0, 0.5, 0.25]], "relaxed_in": "r²SCAN+U (U = 1.7 eV on Mn)", "starting_structure": "a calculated one, made by putting other elements into a structure from the Materials Project or the Crystallography Open Database and relaxing it with the learned potential PET-OMat"}, "ground_state": {"method": "r²SCAN+U", "program": "dft", "energy_above_hull_meV_per_atom": 53, "magnetic_order": "ferromagnetic"}, "notes_on_the_results": {"notes": ["They are fitted to E = −Σ J e·e over pairs of unit vectors, so a positive J favours parallel spins. There are 2 couplings, out to 7.3 Å, which take in those of longer bonds. The fit misses the energies by 0.12 meV per spin, where those energies span 13 meV per spin.", "All of one atom's couplings add up to: Mn +12.1 meV.", "In the model this order is stable against every small turn, so no spiral, canting or other order lies lower.", "The magnons are from linear spin-wave theory without anisotropy. Their stiffness is the geometric mean of three principal values that run from 34 to 92 meV Å².", "The remaining notes are on the crystal's structure and ground state.", "The crystal's relaxation began in space group F-43m with 12 atoms in the primitive cell, and didn't keep that symmetry.", "The gap depends on the magnetic order: on the k-points of the final runs in r²SCAN+U, an order with opposed spins at +5.6 meV per Mn has a gap about 0.4 eV wider than the given order's."]}, "run_times": {"this_property": ["r²SCAN+U single point, 4 runs (24 atoms, spin-polarised): from 17 s (36 k-points) to 27 s (50 k-points) on 16 vCPUs (Intel Xeon), summing to 95 s.", "r²SCAN+U single point, 2 runs (24 atoms, 36 k-points, spin-polarised): 71 to 87 s each on 4 vCPUs (Intel Xeon).", "UppASD, classical Heisenberg Monte Carlo temperature scan with the model's ground state and spin waves (1 spin and 6 couplings per cell, supercells of some thousands of spins): 37 s on 16 vCPUs (AMD EPYC).", "Together these used 46 vCPU-minutes."]}}